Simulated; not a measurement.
{"formula": "RbGdNiO3", "space_group": "Cmcm", "property": "Bader charges", "method": {"name": "r²SCAN+U (U = 2.4 eV on Ni), with Bader's analysis of the density", "program": "our DFT code", "known_error": "In our tests on over 100 crystals, our DFT code's and VASP's mean charges of an element differed by 0.01 e in the median, and by about 0.3 e at most, in perchlorates, where our DFT code's match a calculation with all the electrons."}, "notes": ["A Bader charge is not an oxidation state: in a salt it's usually smaller, and in an alloy it also counts how the atoms share the space.", "Our own script averages the atoms' charges, and gives any maximum of the density on a bond between two like atoms of a non-metal or metalloid to those atoms.", "The remaining notes are on the crystal's structure and ground state.", "In our tests on oxides, the gap in r²SCAN with a U missed measured ones by 0.5 eV on average, and was about as often too wide as too narrow.", "r²SCAN+U can choose the wrong magnetic order, or give one to a crystal that really has none."], "caution": "The crystal's structure or ground state is in some doubt; see the notes after the results.", "structure": {"cell": {"a": 3.53, "b": 12.688, "c": 9.312}, "sites": [["Rb", "4c", 0, 0.2807, 0.25], ["Gd", "4a", 0, 0, 0], ["Ni", "4c", 0, 0.5564, 0.25], ["O", "4c", 0, 0.9712, 0.25], ["O", "8f", 0, 0.3907, 0.5575]], "relaxed_in": "r²SCAN+U (U = 2.4 eV on Ni)", "starting_structure": "a calculated one from the Open Quantum Materials Database"}, "values": {"mean_charges_e": {"Rb": 0.85, "Gd": 2.09, "Ni": 1.11, "O": -1.35}, "mean_basin_volumes_Å3": {"Rb": 26.6, "Gd": 14.8, "Ni": 11.2, "O": 17.2}}, "ground_state": {"method": "r²SCAN+U", "program": "our DFT code", "energy_above_hull_meV_per_atom": 146, "magnetic_order": "antiferromagnetic"}, "notes_on_the_results": {"notes": ["The remaining notes are on the crystal's structure and ground state.", "In rougher runs, whose k-points may differ, another magnetic order lies only 1.1 meV per Gd or Ni atom above the one that is given, and has a gap in r²SCAN+U that is about 0.6 eV narrower."]}, "run_times": {"this_property": ["Our DFT code, r²SCAN+U single point with Bader charges (24 atoms, 96 k-points, spin-polarised): 65 s on 16 vCPUs (Intel Xeon)."]}}